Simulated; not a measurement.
{"material": "amorphous SiO₂/largely crystalline HfO₂ with an oxide layer of Mg, at 10.9×10¹⁴ cations/cm²", "family": "thinner and thicker dipole layers between amorphous silica and largely crystalline hafnia", "design": {"dopant": "Mg", "codopant": null, "share": 50, "cations": 12}, "added_cations_1e14_per_cm2": {"Mg": 10.88}, "method": "Learned potentials made this structure. NEP89 quenched the two films, and PET-MAD relaxed them, and then, with every mass set to 25 u, melted the middle of the stack at 5000 K, held it at 3200 K for 4.5 ps, cooled it to 1400 K in 9 ps and then to 100 K, and relaxed it. r²SCAN at 500 eV (PAW, Γ point, dipole correction) then relaxed it for up to 12 steps, towards 0.12 eV/Å. Atoms tagged 0 stayed where the potentials put them, and those tagged 2 moved as one body. The undoped stacks' and crystalline oxides' values were calculated beforehand in the DFT code, with the same PAW files. A threshold shift is the vacuum step of a blank, which is the same stack with a layer of HfO₂, less this stack's. The blank's layer has as many cations as this one. What HSE06 adds to the blank is taken from a blank with eight. No cell was tested for whether bonds still join the silica to the hafnia.", "check_against_measurements": "At this dose the method failed its check. With La, Al and Y, mean shifts from the blank were 0.37 V off, where predicting no shift gives 0.29, though the three came out in the measured order. From the stack with no layer, which wasn't the check's zero, they were 0.20 V off. The measured values were interpolated or scaled from other doses, and the other elements and quantities are unchecked at this one. Measured with Mg alone, in other stacks: −0.2 V (Ritzenthaler et al., ICICDT 2015) and −0.5 V (Sato et al., VLSI Symposium 2008), both at unknown doses.", "limits": "There is no silicon channel, gate metal or fixed charge, and the layer was put at the interface by hand. The potentials have no explicit long-range electrostatics. PET-MAD's energies favour large dipoles more than r²SCAN's do, so it probably exaggerates differences between layers. The slab's free faces can set its gap. The melt's height is fixed by an assumed volume for each oxide, which the added thickness mostly repeats.", "note": "This is one small glass. Its step scatters from glass to glass by 0.6 to 1.2 V, depending on the layer, so only the mean of many is a prediction. A state's shares are as the DFT code divides it among the atoms, and another division would give other shares.", "zero_of_the_shifts": "The blank only adds HfO₂ to HfO₂, which should shift nothing, yet its vacuum step lies 0.41 ± 0.05 V from that of the stack with no layer, for an unknown cause. So the zero of these shifts is unsure by about that much, and those from the blank were mostly more negative than the measured ones.", "threshold_shift_of_all_cells_V": {"mean": -0.498, "standard_error": 0.091, "cells": 128, "mean_from_the_stack_with_no_layer": -0.088}, "r2SCAN": {"vacuum_step_hafnia_less_silica_eV": -1.13, "slab_gap_eV": 3.43, "highest_filled_state_shares": {"O": 0.96, "Si": 0.03, "Hf": 0.0, "Mg": 0.01}, "lowest_empty_state_shares": {"O": 0.44, "Si": 0.0, "Hf": 0.55, "Mg": 0.01}, "threshold_shift_V": 0.569, "largest_force_left_eV_per_angstrom": 0.084, "dopants": {"Mg": {"effective_coordination_number": 4.4, "oxygen_bond_angstrom": 2.041, "share_of_its_oxygens_on_Si": 0.68, "share_of_its_oxygens_on_Hf": 0.35}}, "Si_O_Si_bridges": 39, "oxygens_on_one_Si": 18, "O_O_bonds": 0}, "structure_from_the_learned_potentials": {"cell_angstrom": [10.5, 10.5, 29.0], "elements": "O O Si Si Si O O O Si O O Si O O Si O Si O Si Si O O O O O Si O Si O O O O Si O Si Si O O Si O O O O Si O O O O O O Si O O Si O O O O O O Si O Si O Si Si O O O Si Si O O O O O O O Hf O O Hf O Hf O Hf Hf O Hf O Hf Hf O O Hf O O O Hf O O O O O O Hf O O Hf O O Hf O O Hf O Hf O Hf O Hf Hf Hf O Hf O Hf O O O Hf O O O O O O O O O Hf O O Hf O O O Mg Mg Mg Mg Mg O O O O O O O Mg Mg Mg Mg Mg O Mg Mg O", "tags": "111000111001100110111010000111100000001000100111101011110011111010111000221111211121221112211211222122211221112111112111122122111212121122111112111111111111111111111111", "positions_angstrom": [[3.138, 6.098, 13.962], [0.094, 1.171, 9.388], [8.607, 5.29, 14.418], [5.177, 0.056, 6.912], [10.236, 8.836, 7.298], [8.065, 0.122, 8.611], [2.729, 8.92, 13.679], [1.185, 9.925, 10.846], [4.232, 5.281, 14.907], [1.141, 4.42, 7.692], [4.697, 5.555, 5.731], [2.385, 3.505, 10.952], [8.996, 2.564, 11.14], [2.021, 5.082, 5.327], [1.091, 3.98, 6.125], [8.132, 6.885, 14.005], [6.169, 0.457, 12.77], [6.965, 6.523, 6.875], [9.447, 0.044, 9.536], [4.941, 4.565, 9.606], [1.161, 6.398, 9.373], [5.476, 10.496, 8.475], [8.12, 7.001, 9.219], [4.266, 1.364, 6.513], [8.49, 2.088, 6.882], [3.159, 6.142, 5.857], [2.283, 10.496, 5.541], [4.879, 10.117, 9.924], [8.394, 5.022, 10.818], [2.231, 1.996, 10.53], [4.853, 6.04, 10.246], [9.384, 10.019, 6.502], [2.674, 8.983, 6.055], [4.204, 9.258, 6.633], [2.622, 1.268, 6.525], [8.585, 3.684, 6.538], [8.774, 4.814, 7.719], [2.877, 6.382, 7.444], [1.81, 0.616, 9.736], [6.706, 0.15, 6.306], [2.934, 7.616, 5.173], [1.292, 8.655, 6.887], [10.225, 1.024, 13.048], [8.154, 0.487, 7.033], [1.854, 2.555, 5.947], [8.874, 10.406, 11.056], [3.161, 4.368, 9.494], [5.162, 1.285, 13.743], [5.693, 3.552, 10.531], [9.471, 7.399, 7.105], [3.029, 7.49, 13.022], [7.084, 4.106, 5.948], [6.88, 7.136, 11.548], [9.0, 1.232, 12.021], [5.635, 0.214, 11.258], [5.18, 8.524, 10.011], [10.009, 3.853, 5.692], [5.543, 4.683, 8.095], [10.37, 8.55, 13.69], [10.498, 5.874, 17.993], [8.217, 6.59, 10.772], [9.461, 7.323, 11.564], [9.609, 7.284, 13.241], [2.164, 1.002, 8.085], [5.346, 7.328, 11.016], [2.068, 5.464, 8.508], [1.0, 4.278, 11.155], [3.328, 10.354, 9.934], [3.142, 3.673, 12.333], [8.352, 6.4, 7.737], [6.032, 5.204, 6.621], [10.206, 9.215, 8.878], [9.333, 3.406, 22.182], [1.827, 10.267, 21.563], [10.023, 1.789, 20.385], [7.431, 1.532, 15.613], [5.167, 5.897, 18.298], [4.889, 3.35, 19.366], [3.269, 8.667, 22.012], [1.727, 3.505, 17.886], [7.466, 4.752, 20.06], [8.452, 9.106, 18.363], [9.911, 8.75, 23.827], [5.918, 3.834, 21.011], [1.857, 1.672, 23.488], [3.038, 1.63, 21.825], [6.572, 10.184, 15.847], [4.97, 5.774, 20.993], [5.572, 1.89, 18.014], [4.086, 3.449, 21.978], [8.644, 1.488, 21.978], [0.614, 0.127, 19.763], [10.378, 8.557, 19.383], [6.768, 4.823, 22.723], [5.926, 10.363, 20.971], [1.401, 3.769, 14.668], [9.724, 7.1, 21.941], [7.17, 7.813, 23.753], [5.895, 6.687, 22.802], [3.135, 8.422, 16.895], [9.838, 10.242, 21.687], [1.462, 3.622, 21.689], [1.938, 8.718, 23.642], [6.769, 1.967, 21.119], [1.906, 7.04, 11.996], [0.584, 6.993, 23.402], [1.681, 6.882, 21.703], [2.056, 1.815, 20.088], [6.166, 7.058, 19.675], [2.321, 5.202, 19.782], [1.85, 5.098, 23.711], [3.609, 9.668, 18.402], [7.199, 3.228, 17.721], [9.649, 0.257, 18.295], [8.724, 1.816, 17.248], [4.042, 2.767, 17.079], [8.677, 5.31, 21.943], [4.763, 0.286, 16.829], [0.743, 3.414, 19.705], [4.624, 7.566, 12.468], [0.654, 6.688, 19.665], [2.981, 5.243, 22.003], [0.469, 3.455, 23.383], [3.018, 8.576, 20.0], [8.34, 8.61, 22.348], [9.853, 1.49, 23.67], [4.747, 7.29, 16.759], [10.067, 5.144, 20.365], [7.921, 8.908, 16.472], [7.337, 10.403, 22.346], [3.596, 4.412, 18.173], [9.874, 5.281, 23.723], [7.404, 9.156, 20.109], [5.354, 8.458, 21.565], [7.394, 6.947, 21.39], [5.405, 8.441, 18.381], [3.899, 6.834, 23.063], [4.265, 0.091, 22.25], [7.877, 6.96, 18.542], [5.229, 8.716, 15.359], [8.479, 4.98, 18.187], [4.768, 0.622, 19.494], [7.168, 0.428, 17.921], [0.645, 10.34, 23.276], [10.095, 5.713, 13.658], [7.7, 4.193, 13.667], [7.455, 1.524, 12.677], [6.276, 7.752, 13.873], [0.926, 7.942, 10.498], [2.13, 1.776, 16.818], [1.514, 4.962, 13.094], [0.638, 1.984, 14.461], [1.924, 0.204, 18.148], [5.528, 6.256, 15.082], [3.526, 5.505, 16.405], [4.74, 3.822, 14.576], [6.756, 9.708, 13.626], [9.654, 3.366, 18.35], [8.864, 4.959, 15.994], [6.476, 2.797, 14.442], [0.424, 4.153, 16.402], [9.91, 3.92, 10.211], [1.015, 9.872, 12.853], [7.346, 3.558, 11.622], [2.378, 1.068, 14.922], [3.464, 9.894, 15.214], [3.471, 2.474, 13.921], [10.393, 2.09, 16.223]]}, "structure_after_r2SCAN": {"cell_angstrom": [10.5, 10.5, 29.0], "elements": "O O Si Si Si O O O Si O O Si O O Si O Si O Si Si O O O O O Si O Si O O O O Si O Si Si O O Si O O O O Si O O O O O O Si O O Si O O O O O O Si O Si O Si Si O O O Si Si O O O O O O O Hf O O Hf O Hf O Hf Hf O Hf O Hf Hf O O Hf O O O Hf O O O O O O Hf O O Hf O O Hf O O Hf O Hf O Hf O Hf Hf Hf O Hf O Hf O O O Hf O O O O O O O O O Hf O O Hf O O O Mg Mg Mg Mg Mg O O O O O O O Mg Mg Mg Mg Mg O Mg Mg O", "tags": "111000111001100110111010000111100000001000100111101011110011111010111000221111211121221112211211222122211221112111112111122122111212121122111112111111111111111111111111", "positions_angstrom": [[3.078, 6.297, 13.8], [0.092, 1.193, 9.32], [8.51, 5.512, 14.227], [5.177, 0.056, 6.912], [10.236, 8.836, 7.298], [8.065, 0.122, 8.611], [2.633, 9.107, 13.524], [1.102, 10.008, 10.829], [4.17, 5.52, 14.753], [1.141, 4.42, 7.692], [4.697, 5.555, 5.731], [2.348, 3.512, 10.866], [8.932, 2.644, 10.888], [2.021, 5.082, 5.327], [1.091, 3.98, 6.125], [8.053, 7.11, 13.868], [6.098, 0.642, 12.634], [6.965, 6.523, 6.875], [9.455, 0.069, 9.516], [4.899, 4.586, 9.584], [1.131, 6.414, 9.333], [5.476, 10.496, 8.475], [8.058, 7.074, 9.17], [4.266, 1.364, 6.513], [8.49, 2.088, 6.882], [3.159, 6.142, 5.857], [2.283, 10.496, 5.541], [4.808, 10.097, 9.873], [8.429, 5.143, 10.765], [2.281, 1.974, 10.524], [4.746, 6.056, 10.225], [9.384, 10.019, 6.502], [2.674, 8.983, 6.055], [4.204, 9.258, 6.633], [2.622, 1.268, 6.525], [8.585, 3.684, 6.538], [8.774, 4.814, 7.719], [2.877, 6.382, 7.444], [1.781, 0.627, 9.71], [6.706, 0.15, 6.306], [2.934, 7.616, 5.173], [1.292, 8.655, 6.887], [10.126, 1.247, 12.919], [8.154, 0.487, 7.033], [1.854, 2.555, 5.947], [8.832, 10.483, 11.02], [3.139, 4.357, 9.43], [5.095, 1.464, 13.621], [5.658, 3.591, 10.517], [9.471, 7.399, 7.105], [2.939, 7.68, 12.878], [7.084, 4.106, 5.948], [6.802, 7.152, 11.494], [8.922, 1.382, 11.866], [5.509, 0.28, 11.183], [5.206, 8.525, 9.892], [10.009, 3.853, 5.692], [5.543, 4.683, 8.095], [10.283, 8.763, 13.626], [10.382, 6.221, 17.748], [8.176, 6.698, 10.724], [9.38, 7.527, 11.469], [9.542, 7.506, 13.136], [2.164, 1.002, 8.085], [5.284, 7.36, 10.936], [2.068, 5.464, 8.508], [0.948, 4.261, 11.008], [3.242, 10.23, 9.864], [3.11, 3.821, 12.21], [8.352, 6.4, 7.737], [6.032, 5.204, 6.621], [10.206, 9.215, 8.878], [9.192, 3.796, 21.932], [1.686, 10.657, 21.314], [9.892, 2.17, 20.153], [7.338, 1.825, 15.39], [5.036, 6.232, 18.086], [4.773, 3.701, 19.13], [3.129, 9.057, 21.762], [1.573, 3.859, 17.671], [7.319, 5.127, 19.82], [8.339, 9.455, 18.149], [9.771, 9.14, 23.577], [5.784, 4.21, 20.783], [1.717, 2.062, 23.238], [2.898, 2.02, 21.576], [6.453, 10.493, 15.653], [4.829, 6.156, 20.758], [5.424, 2.237, 17.775], [3.946, 3.839, 21.728], [8.503, 1.878, 21.728], [0.474, 0.499, 19.524], [10.252, 8.929, 19.141], [6.627, 5.213, 22.473], [5.79, 10.747, 20.732], [1.344, 4.026, 14.493], [9.583, 7.49, 21.691], [7.029, 8.204, 23.503], [5.754, 7.077, 22.552], [2.99, 8.743, 16.678], [9.697, 10.632, 21.437], [1.322, 4.012, 21.439], [1.798, 9.108, 23.392], [6.626, 2.349, 20.855], [1.803, 7.16, 11.894], [0.443, 7.383, 23.152], [1.54, 7.272, 21.453], [1.921, 2.209, 19.842], [6.033, 7.415, 19.435], [2.2, 5.591, 19.529], [1.709, 5.488, 23.461], [3.474, 10.025, 18.16], [7.038, 3.578, 17.465], [9.508, 0.632, 18.085], [8.596, 2.17, 17.026], [3.86, 3.075, 16.872], [8.536, 5.7, 21.693], [4.625, 0.601, 16.601], [0.581, 3.796, 19.468], [4.532, 7.753, 12.33], [0.539, 7.057, 19.398], [2.84, 5.633, 21.753], [0.329, 3.845, 23.133], [2.872, 8.941, 19.757], [8.199, 9.0, 22.098], [9.713, 1.88, 23.42], [4.593, 7.607, 16.554], [9.93, 5.534, 20.12], [7.816, 9.242, 16.267], [7.196, 10.794, 22.096], [3.454, 4.735, 17.972], [9.733, 5.671, 23.473], [7.266, 9.534, 19.873], [5.213, 8.848, 21.315], [7.254, 7.338, 21.144], [5.267, 8.785, 18.132], [3.759, 7.224, 22.814], [4.124, 0.481, 22.0], [7.754, 7.317, 18.32], [5.121, 9.0, 15.161], [8.327, 5.328, 17.95], [4.615, 0.98, 19.254], [7.023, 0.78, 17.697], [0.505, 10.73, 23.026], [10.009, 5.919, 13.505], [7.623, 4.406, 13.473], [7.369, 1.715, 12.481], [6.203, 7.995, 13.739], [0.868, 8.036, 10.387], [1.959, 2.115, 16.599], [1.465, 5.17, 12.881], [0.525, 2.274, 14.268], [1.788, 0.553, 17.923], [5.454, 6.508, 14.932], [3.411, 5.793, 16.209], [4.672, 4.058, 14.429], [6.736, 9.925, 13.487], [9.488, 3.723, 18.145], [8.748, 5.206, 15.8], [6.372, 3.057, 14.241], [0.325, 4.513, 16.177], [9.867, 4.035, 10.003], [0.924, 10.087, 12.804], [7.347, 3.678, 11.484], [2.232, 1.3, 14.716], [3.342, 10.156, 15.022], [3.392, 2.686, 13.812], [10.273, 2.426, 16.025]]}, "run_times": ["melt and quench of 2 cells with the learned potential PET-MAD, 64 runs (168 atoms): 2,048 to 5,435 s each on 4 vCPUs (AMD EPYC, Intel Xeon).", "r²SCAN relaxation, 128 runs (168 atoms): 111 to 1,016 s each on 16 vCPUs (AMD EPYC, Intel Xeon).", "HSE06 single point, 4 runs (168 atoms): 385 to 671 s each on 16 vCPUs (AMD EPYC, Intel Xeon)."]}